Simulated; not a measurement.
{"formula": "(C6H8N4)I2", "space_group": "C2/m", "property": "band gap", "method": {"name": "HSE06, without phonons or spin–orbit coupling, but for the values that name the coupling", "program": "dft", "known_error": ""}, "notes": ["HSE06's band edges were sought on its k-mesh, at points where the ground state's bands lie at or near their edges, and where its own levels pointed to a narrower gap. So a place that symmetry doesn't fix is usually taken from those bands, and is only rough.", "The change that spin–orbit coupling makes to the gap is from HSE06 made self-consistent with it.", "Coordinates of k are in the reciprocal axes of the conventional cell."], "values": {"band_gap_eV": 3.82, "gap_type": "indirect, but nearly direct", "valence_top_at": "Γ", "conduction_bottom_at": "near k = (0, 0.61, 0)", "least_direct_gap_eV": 3.83, "least_direct_gap_at": "near k = (0, 0.61, 0)", "band_gap_with_spin_orbit_eV": 3.53, "gap_type_with_spin_orbit": "indirect", "least_direct_gap_with_spin_orbit_eV": 3.59}, "structure": {"cell": {"a": 13.469, "b": 7.499, "c": 5.145, "beta": 107.75}, "sites": [["C", "4i", 0.0367, 0, 0.1359], ["C", "8j", 0.0796, 0.1484, 0.2951], ["H", "8j", 0.0679, 0.2896, 0.257], ["H", "8j", 0.1863, 0.1592, 0.6987], ["N", "8j", 0.1442, 0.0891, 0.5299], ["I", "4i", 0.3422, 0, 0.1441]], "relaxed_in": "r²SCAN+rVV10", "starting_structure": "a measured one from the Crystallography Open Database"}, "ground_state": {"method": "r²SCAN+rVV10", "program": "dft", "energy_above_hull_meV_per_atom": 240, "band_gap_eV": 3.05, "band_gap_with_spin_orbit_eV": 2.79, "magnetic_order": "none"}, "run_times": {"this_property": ["HSE06 single point with band energies, 2 runs (20 atoms, 30 k-points): 13 s (bands at 6 k-points) and 14 s (bands at 1 k-point) on 16 vCPUs (AMD EPYC).", "HSE06+SOC single point with band energies (20 atoms, 30 k-points, bands at 1 k-point): 58 s on 16 vCPUs (AMD EPYC).", "Together these used 23 vCPU-minutes."]}}